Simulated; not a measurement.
{"formula": "Mn2FeReO6", "space_group": "P2_1/c", "property": "Bader charges", "method": {"name": "r²SCAN+U (U = 1.7 eV on Mn and 2.5 eV on Fe), with Bader's analysis of the density", "program": "our DFT code", "known_error": "In our tests on over 100 crystals, our DFT code's and VASP's mean charges of an element differed by 0.01 e in the median, and by about 0.3 e at most, in perchlorates, where our DFT code's match a calculation with all the electrons."}, "notes": ["A Bader charge is not an oxidation state: in a salt it's usually smaller, and in an alloy it also counts how the atoms share the space.", "Our own script averages the atoms' charges, and gives any maximum of the density on a bond between two like atoms of a non-metal or metalloid to those atoms.", "The values leave out spin–orbit coupling.", "The remaining notes are on the crystal's structure and ground state.", "The magnetic orders were compared without spin–orbit coupling, which is strong on Re, and can change which is lowest.", "r²SCAN+U can choose the wrong magnetic order, or give one to a crystal that really has none."], "caution": "The crystal's structure or ground state is in some doubt; see the notes after the results.", "structure": {"cell": {"a": 5.214, "b": 5.349, "c": 9.351, "beta": 124.26}, "sites": [["Mn", "4e", 0.2373, 0.0487, 0.7462], ["Fe", "2a", 0, 0, 0], ["Re", "2d", 0.5, 0, 0.5], ["O", "4e", 0.1315, 0.1819, 0.4417], ["O", "4e", 0.2546, 0.7023, 0.4246], ["O", "4e", 0.3936, 0.0712, 0.2705]], "relaxed_in": "r²SCAN+U (U = 1.7 eV on Mn and 2.5 eV on Fe)", "starting_structure": "a calculated one from the Materials Project"}, "values": {"mean_charges_e": {"Mn": 1.56, "Fe": 1.54, "Re": 2.78, "O": -1.24}, "mean_basin_volumes_Å3": {"Mn": 9.9, "Fe": 9.1, "Re": 9.4, "O": 11.6}}, "ground_state": {"method": "r²SCAN+U", "program": "our DFT code", "energy_above_hull_meV_per_atom": 58, "magnetic_order": "antiferromagnetic"}, "notes_on_the_results": {"notes": ["The remaining notes are on the crystal's structure and ground state.", "The crystal has moments on Re, which has no U, and in our tests on such compounds so narrow a gap in r²SCAN+U was typically a seventh of HSE06's."]}, "run_times": {"this_property": ["Our DFT code, r²SCAN+U single point with Bader charges (20 atoms, 200 k-points, spin-polarised): 72 s on 16 vCPUs (AMD EPYC)."]}}